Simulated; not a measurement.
{"formula": "RbC8", "space_group": "Fddd", "property": "relaxed structure and ground state", "method": {"name": "PBE", "program": "dft", "in_general": "The crystal is relaxed with density functional theory in a plane-wave PAW code, using PBE, a GGA functional, with spin. DFT starts from a learned potential's guess (PET-MAD or PET-OMat) where that lies near the starting structure, and from the starting structure too where the guess goes far. A few collinear magnetic orders are tried wherever a moment survives, and the relaxation keeps the starting symmetry unless such an order lowers it. All this is at 0 K, for perfectly ordered crystals, without zero-point energy, spin–orbit coupling, a Hubbard U or long-range dispersion forces."}, "values": {"volume_Å3_per_atom": 13.74, "density_g_per_cm3": 2.44, "formation_energy_eV_per_atom": -0.037, "band_gap_eV": 0.0, "magnetic_order": "none"}, "structure": {"origin_choice": 2, "cell": {"a": 4.97, "b": 8.608, "c": 23.129}, "sites": [["Rb", "8a", 0.125, 0.125, 0.125], ["C", "32h", 0.125, 0.2916, 0], ["C", "32h", 0.125, 0.2917, 0.501]], "relaxed_in": "PBE", "starting_structure": "a calculated one from the Alexandria database", "before_relaxation": {"space_group": "Fddd", "origin_choice": 2, "cell": {"a": 4.96, "b": 8.593, "c": 22.802}, "sites": [["Rb", "8a", 0.125, 0.125, 0.125], ["C", "32h", 0.125, 0.2916, 0], ["C", "32h", 0.1249, 0.2917, 0.501]]}}, "notes_on_the_results": {"notes": ["Relaxed RbC₈: space group Fddd, 18 atoms in the primitive cell, 13.74 Å³ per atom, 2.44 g/cm³", "Neighbours: Rb has 12 C (8 at 3.23 and 4 at 3.25 Å). C1 has 3 C (2 at 1.43 and 1 at 1.44 Å) and 2 Rb at 3.23 Å. C2 has 3 C (1 at 1.43 and 2 at 1.44 Å) and 1 Rb at 3.25 Å.", "Formation energy: −0.037 eV per atom, from bcc Rb (space group Im-3m) and graphite (space group P6_3/mmc).", "Magnetism: no moments survive from a start with parallel spins.", "Band gap (PBE): none, so it is a metal. The density of states at the Fermi level, averaged over about 0.1 eV, is 0.21 per eV per atom."]}, "run_times": {"this_calculation": ["The learned potential PET-MAD, first guess at the structure, which DFT may not use (18 atoms): 13 s on 4 vCPUs (AMD EPYC).", "PBE single point, 4 runs (18 atoms): from 5 s (147 k-points, light settings) to 14 s (400 k-points) on 4 vCPUs (AMD EPYC), summing to 33 s.", "PBE relaxation (18 atoms, 243 k-points, 7 steps): 17 s on 16 vCPUs (Intel Xeon).", "PBE single point with band energies (18 atoms, 225 k-points, bands at 176 k-points): 42 s on 16 vCPUs (AMD EPYC).", "Together these used 19 vCPU-minutes."]}}